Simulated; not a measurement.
{"formula": "Ca2Ni3Ga4", "space_group": "Fmmm", "property": "orbital make-up of the electronic states", "method": {"name": "r²SCAN, with Löwdin's projections of the states", "program": "our DFT code", "known_error": "In our tests on 61 crystals, our DFT code and VASP agreed within 0.05 eV on a centre and 1 point on a share nine times in ten, but another choice of orbitals often changes a share by 10 to 60% of itself, and typically moves a centre by 0.1 eV, or by 0.3 for an early metal's d and 0.7 for a metal's p."}, "notes": ["Our DFT code projects the states on free atoms' orbitals, made orthogonal by Löwdin's method, and our own script averages over energy, so counts and shares are approximate.", "A shell's centre is the mean energy of the middle 80% of its filled states, over all its element's atoms, and its marks are the means around their 10% and 90% points. Its count includes its share of the bonds, so a formally empty shell has one too.", "Energies are from the Fermi level, and states are counted down to −12 eV, or −17 for Ga 4s and Ga 4p. A shell may have gaps between its marks, so its centre is a mean and needn't be a level. Weight in a distant band can pull a mark far out, and the centre too.", "Densities of states are of both spins, and are converged to about 5%, except beside narrow peaks and in dips. Those at the Fermi level are averaged over about 0.1 eV, so beside a steep edge they take in its tail.", "The rest of the states lies in shells that aren't named, such as most elements' outer s, or in no orbital, as between the atoms. Most metals' empty p shells aren't projected on, so their neighbours' counts and shares take in part of that weight.", "The empty d shell of Ca is projected on for the shares, and not for the counts.", "The d shell of Ca is wide enough to take in part of the neighbours' states, so its weight at the Fermi level can be too high."], "values": {"filled_shells": {"Ni 3d": {"electrons_per_atom": 8.9, "centre_eV": -1.92, "lower_mark_eV": -3.1, "upper_mark_eV": -0.9}, "Ga 4s": {"electrons_per_atom": 1.4, "centre_eV": -6.26, "lower_mark_eV": -8.9, "upper_mark_eV": -1.7}, "Ga 4p": {"electrons_per_atom": 2.4, "centre_eV": -2.99, "lower_mark_eV": -7.1, "upper_mark_eV": -0.5}}, "states_at_the_fermi_level_per_eV_per_atom": 0.5, "mean_states_per_eV_per_atom_in_ranges_from_the_fermi_level": {"−1.5 to 0 eV": 0.94, "−0.3 to 0 eV": 0.47, "0 to 0.3 eV": 0.45, "0 to 1.5 eV": 0.45}, "shares_at_the_fermi_level_percent": {"Ga 4p": 38, "Ni 3d": 38, "Ca 3d": 11, "Ga 4s": 6, "the rest": 7}, "states_at_the_fermi_level_per_eV_per_atom_of_its_element": {"Ca 3d": 0.24, "Ni 3d": 0.57, "Ga 4s": 0.063, "Ga 4p": 0.43}}, "structure": {"cell": {"a": 5.29, "b": 9.098, "c": 12.609}, "sites": [["Ca", "8i", 0, 0, 0.3712], ["Ni", "4a", 0, 0, 0], ["Ni", "8e", 0.25, 0.25, 0], ["Ga", "16m", 0, 0.1732, 0.1513]], "relaxed_in": "r²SCAN", "starting_structure": "a calculated one from the Alexandria database"}, "ground_state": {"method": "r²SCAN", "program": "our DFT code", "energy_above_hull_meV_per_atom": 125, "magnetic_order": "none"}, "notes_on_the_results": {"notes": ["Within 1.5 eV of the Fermi level the density of states, per eV and atom and averaged over about 0.1 eV, is highest (2.01) at −1.25 eV. It stays above half of that from −2.83 to −1.02 eV, which reaches beyond those 1.5 eV. Within 1.5 eV of the Fermi level it is lowest (0.42) at +1.05 eV."]}, "run_times": {"this_property": ["Our DFT code, r²SCAN single point with density of states, 2 runs (9 atoms, 8×8×8 k-mesh, 15×15×15 k-mesh for the density of states): 74 to 75 s each on 16 vCPUs (Intel Xeon).", "Of these, the runs added for the analysis of the shells (methods run: r²SCAN) used 20 vCPU-minutes.", "Of these, the runs added for the analysis of the Fermi level (methods run: r²SCAN) used 20 vCPU-minutes.", "A calculation may also rest on runs that weren't added for it."]}}